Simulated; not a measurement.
{"material": "amorphous Ga₀.₉Zr₀.₁O₁.₅₅ on GaSb", "family": "amorphous insulators on silicon, germanium and other cubic channels", "design": {"channel": "GaSb", "host": "Ga", "guest": "Zr", "share": 0.1, "nitrogen": 0}, "what": "one periodic stack of amorphous Ga₀.₉Zr₀.₁O₁.₅₅ and GaSb(001), with two interfaces", "formula": "Ga112Zr7O122Sb40", "method": "A stack is periodic, with two abrupt interfaces on GaSb(001), and has no native oxide, interlayer, hydrogen or fixed charge. Both of the channel's faces end in Ga. The insulator has just enough extra anions to take the electrons of the faces' cut bonds. The insulator was melted and quenched between the faces by the learned potential PET-MAD, with every mass set to 25 u, under restraints that keep the channel whole, its back bonds free of anions, the anions apart and the film unpolarised. Then r²SCAN relaxed it for up to about eight steps at one k-point, with the channel's inner planes held, and lined up the two sides by the potentials at their atoms. The insulator's edges are medians over 6 cells of the glass alone, which PET-MAD quenched and r²SCAN relaxed. They are from PBE0 with 1/ε∞ of exact exchange, in one snapshot of PET-MAD's zero-point and 300 K vibrations. The channel's edges are HSE06's at r²SCAN's lattice, with the valence edge raised as spin–orbit coupling raises r²SCAN's. The code is our DFT code, but for the channel's lattice and spin–orbit shift and the glass's ε∞, which are VASP's.", "check_against_measurements": {"summary": "This method failed its check, against internal photoemission from one group on 12 channels and photoemission from seven groups on silicon. Between channels, a change in the insulator's conduction edge over the channel's valence edge was 0.68 eV off (root mean square), where 0.5 was allowed and predicting no change gives 0.70. A change of insulator was 0.69 eV off for electrons, against 0.64, and 0.87 for holes, against 0.92. Without silica, both were about twice as far off as predicting no change. Against internal photoemission, the conduction edges of insulators other than silica lay 0.5 eV too low on silicon, on average, and 0.5 eV too high on germanium. Barriers for holes were 0.7 eV too high on average, and Al₂O₃'s and HfO₂'s on silicon 0.9 to 2.3 eV too high. Nine of the alloy channels weren't compared, SiGe among them. The channel's gap, which the barrier for electrons subtracts, is unchecked, as are the density, the permittivity and the bonds.", "properties": {}}, "caveats": ["The potential feels no long-range field, and it sets where the ions near the interface end up, and so the interface's dipole. Melting eight pairs again in r²SCAN moved their mean barriers by up to 0.7 eV, and the standard errors leave that out.", "A stack has a gap if r²SCAN gives it over 0.3 eV at its one k-point. The others are averaged in, and the mean is unsound if they are the majority.", "By our own rule, a cell is partly crystallised if its cations' strongest Bragg peak is over half a perfect crystal's. Glassy ones have 0.15 to 0.4 of it, and some lie between.", "The hybrid's gaps of these glasses can miss those of real films by about 2 eV either way. Silica's is 9.9 eV against a measured 8.9 (Afanas'ev and Stesmans, 2000)."], "this_stack": {"electron_barrier_ev": 0.763, "hole_barrier_ev": 3.644, "r2scan_gap_at_one_k_point_ev": 1.086}, "mean_of_all_stacks": {"electron_barrier_ev": 0.39, "hole_barrier_ev": 4.018, "percent_with_a_gap": 100.0}, "partly_crystallised": false, "strongest_bragg_peak_of_the_cations": 0.202, "mean_atom_of_the_channel_faces": {"bonds_to_insulator_anions": 2.062, "bonds_to_insulator_cations": 0.125, "bonds_along_the_face": 0.0, "share_with_under_four_bonds": 0.0}, "largest_force_left_ev_angstrom": 0.121, "quench_ps": 13.8, "structure_from_learned_potential": {"lattice_angstrom": [[12.272, 0.0, 0.0], [0.0, 12.272, 0.0], [0.0, 0.0, 33.942]], "sites_fractional": [["Ga", 0.0021, 0.0194, 0.4372], ["Ga", 0.2194, 0.2177, 0.454], ["Ga", 0.9651, 0.4784, 0.4549], ["Ga", 0.2729, 0.7862, 0.4489], ["Ga", 0.4739, 0.9648, 0.4497], ["Ga", 0.7621, 0.2865, 0.4615], ["Ga", 0.5112, 0.5386, 0.4503], ["Ga", 0.7226, 0.7517, 0.4622], ["Sb", 0.1222, 0.378, 0.4118], ["Sb", 0.3738, 0.124, 0.4097], ["Sb", 0.1267, 0.8786, 0.402], ["Sb", 0.3702, 0.6343, 0.4045], ["Sb", 0.6255, 0.3856, 0.4109], ["Sb", 0.8522, 0.1401, 0.4069], ["Sb", 0.6237, 0.8705, 0.4056], ["Sb", 0.8649, 0.6316, 0.411], ["Ga", 0.9983, 0.2524, 0.3638], ["Ga", 0.2533, 0.0051, 0.3603], ["Ga", 0.9966, 0.7441, 0.3627], ["Ga", 0.2462, 0.4987, 0.3632], ["Ga", 0.502, 0.2524, 0.3644], ["Ga", 0.7459, 0.0007, 0.3617], ["Ga", 0.5015, 0.7488, 0.3601], ["Ga", 0.7523, 0.5042, 0.3627], ["Sb", 0.125, 0.125, 0.3164], ["Sb", 0.375, 0.375, 0.3164], ["Sb", 0.125, 0.625, 0.3164], ["Sb", 0.375, 0.875, 0.3164], ["Sb", 0.625, 0.125, 0.3164], ["Sb", 0.875, 0.375, 0.3164], ["Sb", 0.625, 0.625, 0.3164], ["Sb", 0.875, 0.875, 0.3164], ["Ga", 0.0, 0.0, 0.2712], ["Ga", 0.25, 0.25, 0.2712], ["Ga", 0.0, 0.5, 0.2712], ["Ga", 0.25, 0.75, 0.2712], ["Ga", 0.5, 0.0, 0.2712], ["Ga", 0.75, 0.25, 0.2712], ["Ga", 0.5, 0.5, 0.2712], ["Ga", 0.75, 0.75, 0.2712], ["Sb", 0.125, 0.375, 0.226], ["Sb", 0.375, 0.125, 0.226], ["Sb", 0.125, 0.875, 0.226], ["Sb", 0.375, 0.625, 0.226], ["Sb", 0.625, 0.375, 0.226], ["Sb", 0.875, 0.125, 0.226], ["Sb", 0.625, 0.875, 0.226], ["Sb", 0.875, 0.625, 0.226], ["Ga", 0.0, 0.25, 0.1808], ["Ga", 0.25, 0.0, 0.1808], ["Ga", 0.0, 0.75, 0.1808], ["Ga", 0.25, 0.5, 0.1808], ["Ga", 0.5, 0.25, 0.1808], ["Ga", 0.75, 0.0, 0.1808], ["Ga", 0.5, 0.75, 0.1808], ["Ga", 0.75, 0.5, 0.1808], ["Sb", 0.125, 0.125, 0.1356], ["Sb", 0.375, 0.375, 0.1356], ["Sb", 0.125, 0.625, 0.1356], ["Sb", 0.375, 0.875, 0.1356], ["Sb", 0.625, 0.125, 0.1356], ["Sb", 0.875, 0.375, 0.1356], ["Sb", 0.625, 0.625, 0.1356], ["Sb", 0.875, 0.875, 0.1356], ["Ga", 0.0061, 0.9988, 0.0882], ["Ga", 0.2507, 0.2502, 0.0889], ["Ga", 0.9969, 0.5033, 0.0884], ["Ga", 0.2561, 0.7506, 0.0873], ["Ga", 0.4983, 0.0057, 0.0882], ["Ga", 0.7525, 0.2466, 0.0886], ["Ga", 0.5077, 0.4976, 0.0887], ["Ga", 0.752, 0.7457, 0.0902], ["Sb", 0.1355, 0.3872, 0.0432], ["Sb", 0.3742, 0.133, 0.0398], ["Sb", 0.1383, 0.8842, 0.0419], ["Sb", 0.3899, 0.6268, 0.0429], ["Sb", 0.6424, 0.3803, 0.0428], ["Sb", 0.8884, 0.1325, 0.0416], ["Sb", 0.6414, 0.8848, 0.0462], ["Sb", 0.8721, 0.6255, 0.0414], ["Ga", 0.0292, 0.2543, 0.9962], ["Ga", 0.2167, 0.043, 0.9921], ["Ga", 0.0078, 0.7528, 0.0012], ["Ga", 0.2891, 0.4816, 0.9976], ["Ga", 0.4841, 0.2906, 0.0011], ["Ga", 0.8105, 0.9615, 0.0021], ["Ga", 0.5069, 0.7746, 0.0015], ["Ga", 0.7706, 0.4942, 0.9865], ["Ga", 0.4322, 0.0595, 0.7845], ["Ga", 0.653, 0.9569, 0.5277], ["Ga", 0.4018, 0.9354, 0.9436], ["Ga", 0.5457, 0.141, 0.9189], ["O", 0.217, 0.2228, 0.7526], ["Ga", 0.0748, 0.1059, 0.5105], ["O", 0.0953, 0.1291, 0.456], ["Ga", 0.0479, 0.1465, 0.9217], ["O", 0.9728, 0.14, 0.8702], ["Ga", 0.9108, 0.8999, 0.9271], ["O", 0.927, 0.8253, 0.7528], ["O", 0.3272, 0.5514, 0.865], ["Ga", 0.3182, 0.1963, 0.5498], ["O", 0.1597, 0.9364, 0.8662], ["Ga", 0.0443, 0.6214, 0.6203], ["O", 0.303, 0.8386, 0.5598], ["Ga", 0.3694, 0.492, 0.9141], ["O", 0.9219, 0.6001, 0.7753], ["O", 0.151, 0.3288, 0.6795], ["Ga", 0.4193, 0.9173, 0.5313], ["Ga", 0.138, 0.2949, 0.8527], ["O", 0.5216, 0.2162, 0.6175], ["Ga", 0.6327, 0.4806, 0.7037], ["O", 0.7483, 0.7611, 0.6151], ["Ga", 0.2393, 0.9685, 0.581], ["O", 0.3374, 0.1629, 0.6717], ["O", 0.7922, 0.1588, 0.8294], ["O", 0.9679, 0.7546, 0.5125], ["Zr", 0.0197, 0.5454, 0.8312], ["Ga", 0.1021, 0.863, 0.6481], ["O", 0.354, 0.6364, 0.6122], ["Zr", 0.6239, 0.2267, 0.5634], ["Ga", 0.1605, 0.4623, 0.5636], ["O", 0.4501, 0.6265, 0.9199], ["O", 0.8248, 0.697, 0.6971], ["Ga", 0.6137, 0.757, 0.5892], ["O", 0.3876, 0.8408, 0.982], ["O", 0.116, 0.1439, 0.9752], ["O", 0.1993, 0.9621, 0.6316], ["O", 0.6329, 0.5133, 0.9564], ["O", 0.139, 0.7401, 0.6164], ["Ga", 0.7634, 0.0423, 0.8664], ["O", 0.537, 0.01, 0.9468], ["Ga", 0.6463, 0.9097, 0.9323], ["O", 0.9957, 0.9584, 0.7028], ["O", 0.0602, 0.531, 0.8956], ["Ga", 0.2366, 0.7056, 0.7066], ["Ga", 0.5972, 0.6405, 0.9276], ["O", 0.2833, 0.0262, 0.9425], ["O", 0.6931, 0.3749, 0.8875], ["O", 0.5969, 0.3525, 0.6763], ["O", 0.3678, 0.8774, 0.4772], ["Ga", 0.2898, 0.4634, 0.8216], ["O", 0.994, 0.3549, 0.8622], ["O", 0.7533, 0.8851, 0.4946], ["O", 0.2489, 0.5129, 0.9454], ["Ga", 0.2451, 0.2625, 0.6451], ["O", 0.9546, 0.8311, 0.6451], ["O", 0.3727, 0.7572, 0.6879], ["O", 0.6981, 0.7437, 0.7767], ["O", 0.5664, 0.7465, 0.6397], ["Ga", 0.8497, 0.7319, 0.7841], ["O", 0.0232, 0.4046, 0.5599], ["O", 0.6116, 0.5635, 0.8217], ["O", 0.8746, 0.9436, 0.8695], ["O", 0.2194, 0.1951, 0.5085], ["Ga", 0.1671, 0.0983, 0.7889], ["O", 0.8854, 0.3664, 0.4804], ["O", 0.7073, 0.5276, 0.6431], ["O", 0.9181, 0.866, 0.984], ["O", 0.1253, 0.7988, 0.696], ["O", 0.0837, 0.218, 0.8083], ["O", 0.1721, 0.1749, 0.8886], ["O", 0.7221, 0.2622, 0.5128], ["Ga", 0.4305, 0.8962, 0.6971], ["Ga", 0.6978, 0.4781, 0.5925], ["O", 0.8595, 0.4703, 0.9454], ["Ga", 0.4398, 0.4107, 0.5439], ["Ga", 0.4967, 0.3704, 0.6357], ["O", 0.8643, 0.9132, 0.5664], ["O", 0.2262, 0.7676, 0.7567], ["O", 0.3006, 0.0752, 0.8172], ["O", 0.526, 0.9967, 0.4995], ["Ga", 0.2537, 0.7102, 0.5826], ["O", 0.4369, 0.1897, 0.7568], ["Zr", 0.2826, 0.0557, 0.8792], ["O", 0.5496, 0.2375, 0.8259], ["Ga", 0.7194, 0.4921, 0.8528], ["O", 0.1181, 0.0276, 0.5559], ["O", 0.977, 0.9927, 0.4905], ["O", 0.4931, 0.965, 0.6527], ["O", 0.4811, 0.6937, 0.7718], ["O", 0.9198, 0.3157, 0.7815], ["O", 0.3339, 0.5614, 0.7829], ["O", 0.0223, 0.4515, 0.7271], ["O", 0.3994, 0.9243, 0.8883], ["Ga", 0.9043, 0.5599, 0.7196], ["O", 0.4225, 0.1604, 0.8871], ["O", 0.4002, 0.3961, 0.9776], ["Ga", 0.8836, 0.8022, 0.5992], ["O", 0.3115, 0.7731, 0.8346], ["Ga", 0.0689, 0.1458, 0.5875], ["Ga", 0.0151, 0.9966, 0.8578], ["O", 0.2915, 0.4071, 0.5471], ["O", 0.3435, 0.3687, 0.6296], ["Ga", 0.8993, 0.8879, 0.5162], ["Ga", 0.4312, 0.2958, 0.8558], ["O", 0.1382, 0.4453, 0.8116], ["O", 0.2289, 0.5648, 0.6878], ["Zr", 0.882, 0.338, 0.5438], ["Ga", 0.3347, 0.7109, 0.7867], ["O", 0.8009, 0.7481, 0.836], ["Ga", 0.7831, 0.3615, 0.7661], ["O", 0.9973, 0.1841, 0.7209], ["O", 0.5471, 0.4447, 0.7485], ["Ga", 0.4583, 0.6615, 0.6556], ["Ga", 0.8448, 0.6809, 0.8823], ["O", 0.515, 0.4922, 0.5052], ["Ga", 0.1035, 0.4716, 0.681], ["O", 0.5881, 0.6641, 0.4691], ["Ga", 0.3077, 0.1315, 0.7244], ["O", 0.1546, 0.5036, 0.6183], ["Ga", 0.3765, 0.6942, 0.8766], ["O", 0.5678, 0.255, 0.9545], ["Ga", 0.3038, 0.5133, 0.6415], ["O", 0.997, 0.1275, 0.6317], ["Ga", 0.491, 0.5347, 0.7872], ["Ga", 0.6703, 0.234, 0.6979], ["O", 0.9966, 0.5523, 0.5012], ["Ga", 0.1452, 0.6191, 0.9289], ["O", 0.5583, 0.8522, 0.5526], ["O", 0.6521, 0.9297, 0.8781], ["O", 0.0741, 0.6957, 0.8353], ["Ga", 0.5281, 0.303, 0.7743], ["Ga", 0.6856, 0.2576, 0.8486], ["O", 0.9982, 0.2849, 0.9421], ["O", 0.587, 0.1113, 0.6915], ["Ga", 0.8862, 0.6162, 0.534], ["Ga", 0.6256, 0.6, 0.5174], ["Ga", 0.6499, 0.7085, 0.8301], ["O", 0.9379, 0.6618, 0.5842], ["Zr", 0.0874, 0.8963, 0.7479], ["O", 0.5518, 0.4107, 0.5846], ["Ga", 0.9668, 0.4171, 0.9145], ["Ga", 0.0924, 0.6706, 0.5074], ["O", 0.8661, 0.5428, 0.8577], ["O", 0.4345, 0.3983, 0.8102], ["O", 0.9262, 0.7545, 0.9154], ["O", 0.3557, 0.0434, 0.5578], ["Ga", 0.6396, 0.9713, 0.6842], ["O", 0.4706, 0.3925, 0.8976], ["O", 0.779, 0.4665, 0.7256], ["O", 0.4532, 0.5142, 0.6617], ["O", 0.7631, 0.6608, 0.5061], ["O", 0.5226, 0.755, 0.8554], ["O", 0.8042, 0.493, 0.5518], ["O", 0.1707, 0.6165, 0.5507], ["O", 0.6082, 0.6323, 0.7012], ["O", 0.1958, 0.6818, 0.4721], ["O", 0.0235, 0.9974, 0.9221], ["Ga", 0.1728, 0.7877, 0.8589], ["O", 0.6971, 0.6322, 0.8878], ["Ga", 0.8855, 0.8417, 0.6971], ["O", 0.9853, 0.1932, 0.5436], ["O", 0.7978, 0.1991, 0.6773], ["O", 0.7359, 0.3784, 0.8167], ["Ga", 0.5162, 0.9052, 0.8538], ["Zr", 0.9193, 0.0998, 0.6802], ["O", 0.526, 0.9718, 0.8075], ["O", 0.9911, 0.5677, 0.6673], ["Ga", 0.9293, 0.2343, 0.8295], ["O", 0.2317, 0.724, 0.9036], ["O", 0.6617, 0.0752, 0.5595], ["O", 0.7525, 0.3179, 0.5857], ["O", 0.0585, 0.9879, 0.8019], ["O", 0.0907, 0.6572, 0.9755], ["Ga", 0.7124, 0.6715, 0.6592], ["Zr", 0.068, 0.2999, 0.7479], ["O", 0.6148, 0.6159, 0.5698], ["O", 0.6041, 0.7746, 0.9532], ["O", 0.7863, 0.9571, 0.6835], ["Ga", 0.5939, 0.7362, 0.7402], ["Ga", 0.5966, 0.3859, 0.9284], ["O", 0.6726, 0.148, 0.8903], ["O", 0.573, 0.8661, 0.7151], ["O", 0.2119, 0.2075, 0.5946], ["O", 0.2809, 0.335, 0.854], ["O", 0.4562, 0.2579, 0.5389], ["O", 0.3902, 0.9996, 0.7329], ["O", 0.7755, 0.9695, 0.947], ["Ga", 0.4752, 0.1153, 0.6531], ["O", 0.1874, 0.0218, 0.7407], ["O", 0.6714, 0.2665, 0.7509]]}, "structure_after_r2scan": {"lattice_angstrom": [[12.272, 0.0, 0.0], [0.0, 12.272, 0.0], [0.0, 0.0, 33.942]], "sites_fractional": [["Ga", 0.9946, 0.0136, 0.4385], ["Ga", 0.2118, 0.2083, 0.4559], ["Ga", 0.9596, 0.4673, 0.4557], ["Ga", 0.2675, 0.7837, 0.4506], ["Ga", 0.4706, 0.9624, 0.4516], ["Ga", 0.7562, 0.2776, 0.4623], ["Ga", 0.504, 0.5329, 0.4512], ["Ga", 0.7177, 0.7394, 0.4627], ["Sb", 0.1201, 0.3722, 0.4136], ["Sb", 0.3697, 0.1203, 0.4115], ["Sb", 0.1227, 0.8762, 0.4034], ["Sb", 0.3649, 0.6332, 0.4057], ["Sb", 0.6222, 0.3834, 0.4122], ["Sb", 0.8486, 0.1363, 0.4072], ["Sb", 0.6195, 0.8663, 0.4074], ["Sb", 0.8629, 0.6248, 0.4123], ["Ga", 0.9966, 0.2498, 0.364], ["Ga", 0.2507, 0.0021, 0.3608], ["Ga", 0.994, 0.741, 0.363], ["Ga", 0.2432, 0.4957, 0.3635], ["Ga", 0.4993, 0.2497, 0.365], ["Ga", 0.7414, 0.9964, 0.3619], ["Ga", 0.4986, 0.7459, 0.3605], ["Ga", 0.7492, 0.5013, 0.3628], ["Sb", 0.125, 0.125, 0.3164], ["Sb", 0.375, 0.375, 0.3164], ["Sb", 0.125, 0.625, 0.3164], ["Sb", 0.375, 0.875, 0.3164], ["Sb", 0.625, 0.125, 0.3164], ["Sb", 0.875, 0.375, 0.3164], ["Sb", 0.625, 0.625, 0.3164], ["Sb", 0.875, 0.875, 0.3164], ["Ga", 0.0, 0.0, 0.2712], ["Ga", 0.25, 0.25, 0.2712], ["Ga", 0.0, 0.5, 0.2712], ["Ga", 0.25, 0.75, 0.2712], ["Ga", 0.5, 0.0, 0.2712], ["Ga", 0.75, 0.25, 0.2712], ["Ga", 0.5, 0.5, 0.2712], ["Ga", 0.75, 0.75, 0.2712], ["Sb", 0.125, 0.375, 0.226], ["Sb", 0.375, 0.125, 0.226], ["Sb", 0.125, 0.875, 0.226], ["Sb", 0.375, 0.625, 0.226], ["Sb", 0.625, 0.375, 0.226], ["Sb", 0.875, 0.125, 0.226], ["Sb", 0.625, 0.875, 0.226], ["Sb", 0.875, 0.625, 0.226], ["Ga", 0.0, 0.25, 0.1808], ["Ga", 0.25, 0.0, 0.1808], ["Ga", 0.0, 0.75, 0.1808], ["Ga", 0.25, 0.5, 0.1808], ["Ga", 0.5, 0.25, 0.1808], ["Ga", 0.75, 0.0, 0.1808], ["Ga", 0.5, 0.75, 0.1808], ["Ga", 0.75, 0.5, 0.1808], ["Sb", 0.125, 0.125, 0.1356], ["Sb", 0.375, 0.375, 0.1356], ["Sb", 0.125, 0.625, 0.1356], ["Sb", 0.375, 0.875, 0.1356], ["Sb", 0.625, 0.125, 0.1356], ["Sb", 0.875, 0.375, 0.1356], ["Sb", 0.625, 0.625, 0.1356], ["Sb", 0.875, 0.875, 0.1356], ["Ga", 0.0069, 0.9964, 0.0887], ["Ga", 0.2505, 0.2485, 0.0892], ["Ga", 0.997, 0.5013, 0.0883], ["Ga", 0.2575, 0.7474, 0.0882], ["Ga", 0.4988, 0.0039, 0.0887], ["Ga", 0.755, 0.2427, 0.0895], ["Ga", 0.5089, 0.495, 0.0896], ["Ga", 0.7529, 0.7434, 0.0905], ["Sb", 0.1312, 0.3794, 0.0429], ["Sb", 0.3685, 0.1236, 0.0403], ["Sb", 0.1348, 0.8749, 0.0428], ["Sb", 0.3871, 0.6183, 0.0436], ["Sb", 0.6386, 0.3705, 0.0438], ["Sb", 0.8846, 0.1249, 0.0417], ["Sb", 0.6384, 0.8795, 0.0466], ["Sb", 0.8667, 0.6179, 0.0414], ["Ga", 0.026, 0.2409, 0.9974], ["Ga", 0.2123, 0.0297, 0.9936], ["Ga", 0.0035, 0.744, 0.0028], ["Ga", 0.2871, 0.4702, 0.9994], ["Ga", 0.4806, 0.2768, 0.0033], ["Ga", 0.8057, 0.9539, 0.0031], ["Ga", 0.5045, 0.7635, 0.0038], ["Ga", 0.7634, 0.4803, 0.9885], ["Ga", 0.4245, 0.0413, 0.7858], ["Ga", 0.6495, 0.944, 0.5297], ["Ga", 0.3943, 0.9191, 0.945], ["Ga", 0.5385, 0.1247, 0.9208], ["O", 0.2093, 0.2048, 0.7545], ["Ga", 0.0679, 0.0941, 0.5124], ["O", 0.0856, 0.1237, 0.4584], ["Ga", 0.0414, 0.1296, 0.9233], ["O", 0.9642, 0.1223, 0.8721], ["Ga", 0.9021, 0.8843, 0.9291], ["O", 0.9206, 0.8033, 0.7552], ["O", 0.3203, 0.5325, 0.8659], ["Ga", 0.3118, 0.1863, 0.5514], ["O", 0.1536, 0.9174, 0.8678], ["Ga", 0.0373, 0.6018, 0.6206], ["O", 0.2981, 0.8254, 0.5615], ["Ga", 0.3617, 0.4744, 0.9152], ["O", 0.9123, 0.5794, 0.7775], ["O", 0.1451, 0.3124, 0.6821], ["Ga", 0.4147, 0.9075, 0.5325], ["Ga", 0.131, 0.2771, 0.854], ["O", 0.5145, 0.2007, 0.6189], ["Ga", 0.6267, 0.4646, 0.7048], ["O", 0.7408, 0.7498, 0.6181], ["Ga", 0.2338, 0.9555, 0.5818], ["O", 0.3295, 0.1451, 0.6735], ["O", 0.7852, 0.1406, 0.8312], ["O", 0.9635, 0.7425, 0.5158], ["Zr", 0.011, 0.5254, 0.8332], ["Ga", 0.0966, 0.8459, 0.6479], ["O", 0.3437, 0.6198, 0.613], ["Zr", 0.6185, 0.2131, 0.5639], ["Ga", 0.1542, 0.446, 0.5646], ["O", 0.4424, 0.6085, 0.921], ["O", 0.8201, 0.6806, 0.6984], ["Ga", 0.6077, 0.7443, 0.591], ["O", 0.3835, 0.8261, 0.984], ["O", 0.1083, 0.1271, 0.9768], ["O", 0.1961, 0.944, 0.6327], ["O", 0.6258, 0.4966, 0.9578], ["O", 0.1321, 0.7213, 0.6181], ["Ga", 0.7555, 0.0244, 0.8682], ["O", 0.5297, 0.9934, 0.9482], ["Ga", 0.639, 0.893, 0.9339], ["O", 0.9825, 0.9447, 0.708], ["O", 0.053, 0.5139, 0.8976], ["Ga", 0.2263, 0.6908, 0.707], ["Ga", 0.5886, 0.6234, 0.9294], ["O", 0.2762, 0.0104, 0.9437], ["O", 0.6839, 0.3564, 0.889], ["O", 0.5901, 0.337, 0.6776], ["O", 0.3642, 0.8744, 0.4787], ["Ga", 0.2824, 0.4441, 0.8228], ["O", 0.9875, 0.3376, 0.8638], ["O", 0.7479, 0.872, 0.4963], ["O", 0.2431, 0.4973, 0.9472], ["Ga", 0.2376, 0.2456, 0.6472], ["O", 0.9473, 0.8246, 0.6465], ["O", 0.3634, 0.7412, 0.689], ["O", 0.6894, 0.7268, 0.779], ["O", 0.5578, 0.7297, 0.6412], ["Ga", 0.8407, 0.7116, 0.7861], ["O", 0.016, 0.3919, 0.5611], ["O", 0.6026, 0.5445, 0.8232], ["O", 0.8667, 0.9256, 0.8713], ["O", 0.2132, 0.1822, 0.5106], ["Ga", 0.1593, 0.0799, 0.7905], ["O", 0.8786, 0.3569, 0.482], ["O", 0.7011, 0.5124, 0.6445], ["O", 0.9156, 0.8607, 0.9861], ["O", 0.1176, 0.7876, 0.6969], ["O", 0.0756, 0.1992, 0.8099], ["O", 0.1646, 0.1569, 0.8898], ["O", 0.7153, 0.2508, 0.5138], ["Ga", 0.4221, 0.8793, 0.6982], ["Ga", 0.6918, 0.464, 0.5936], ["O", 0.8553, 0.4546, 0.9484], ["Ga", 0.4352, 0.3977, 0.5445], ["Ga", 0.4902, 0.3545, 0.6367], ["O", 0.855, 0.8981, 0.5677], ["O", 0.2154, 0.7467, 0.7579], ["O", 0.2932, 0.0573, 0.8188], ["O", 0.5237, 0.9883, 0.502], ["Ga", 0.246, 0.696, 0.5828], ["O", 0.4293, 0.1719, 0.7584], ["Zr", 0.2758, 0.0379, 0.8808], ["O", 0.5427, 0.219, 0.8272], ["Ga", 0.7109, 0.473, 0.8544], ["O", 0.1106, 0.0134, 0.5578], ["O", 0.9717, 0.9807, 0.4919], ["O", 0.4855, 0.949, 0.6543], ["O", 0.4728, 0.675, 0.7726], ["O", 0.913, 0.3004, 0.7837], ["O", 0.326, 0.5421, 0.7842], ["O", 0.0158, 0.4356, 0.7287], ["O", 0.3921, 0.9071, 0.8897], ["Ga", 0.898, 0.5422, 0.7211], ["O", 0.4154, 0.1433, 0.8888], ["O", 0.3978, 0.3837, 0.9804], ["Ga", 0.8761, 0.7884, 0.6011], ["O", 0.3039, 0.7536, 0.8351], ["Ga", 0.0621, 0.1314, 0.5895], ["Ga", 0.0081, 0.9787, 0.8602], ["O", 0.2868, 0.3893, 0.55], ["O", 0.3369, 0.3516, 0.6329], ["Ga", 0.8936, 0.8758, 0.5174], ["Ga", 0.4242, 0.2776, 0.8574], ["O", 0.1307, 0.4248, 0.8131], ["O", 0.2207, 0.5489, 0.6892], ["Zr", 0.8746, 0.3254, 0.5446], ["Ga", 0.3264, 0.6916, 0.7871], ["O", 0.7943, 0.7262, 0.8382], ["Ga", 0.7761, 0.3441, 0.7675], ["O", 0.9886, 0.1689, 0.7233], ["O", 0.541, 0.4268, 0.7496], ["Ga", 0.4467, 0.647, 0.6551], ["Ga", 0.8356, 0.6605, 0.8849], ["O", 0.5087, 0.482, 0.5065], ["Ga", 0.096, 0.4546, 0.6821], ["O", 0.5812, 0.6564, 0.4709], ["Ga", 0.2995, 0.1133, 0.7261], ["O", 0.1469, 0.4842, 0.6201], ["Ga", 0.3692, 0.6755, 0.8775], ["O", 0.5622, 0.2384, 0.9565], ["Ga", 0.2962, 0.4962, 0.643], ["O", 0.9981, 0.1107, 0.6352], ["Ga", 0.4831, 0.5161, 0.7881], ["Ga", 0.6633, 0.2177, 0.6986], ["O", 0.9922, 0.5412, 0.5021], ["Ga", 0.1393, 0.6026, 0.9306], ["O", 0.5527, 0.8411, 0.555], ["O", 0.6442, 0.9119, 0.8796], ["O", 0.0661, 0.6753, 0.8378], ["Ga", 0.5212, 0.2848, 0.7756], ["Ga", 0.6782, 0.239, 0.8501], ["O", 0.9934, 0.2693, 0.9434], ["O", 0.5788, 0.0956, 0.6928], ["Ga", 0.8808, 0.6037, 0.535], ["Ga", 0.6197, 0.5898, 0.5185], ["Ga", 0.6421, 0.689, 0.8322], ["O", 0.9285, 0.6471, 0.5866], ["Zr", 0.078, 0.8785, 0.7502], ["O", 0.545, 0.3976, 0.5861], ["Ga", 0.9591, 0.4005, 0.916], ["Ga", 0.0874, 0.659, 0.5085], ["O", 0.8581, 0.5221, 0.8608], ["O", 0.4274, 0.379, 0.8112], ["O", 0.9089, 0.737, 0.9196], ["O", 0.3497, 0.0323, 0.5596], ["Ga", 0.6308, 0.955, 0.6862], ["O", 0.4627, 0.3739, 0.8994], ["O", 0.7728, 0.4485, 0.7269], ["O", 0.4462, 0.5004, 0.663], ["O", 0.7578, 0.6479, 0.5073], ["O", 0.5143, 0.7371, 0.8567], ["O", 0.7996, 0.4802, 0.5536], ["O", 0.1609, 0.5998, 0.553], ["O", 0.6058, 0.6158, 0.7034], ["O", 0.2027, 0.683, 0.4799], ["O", 0.0169, 0.9797, 0.9228], ["Ga", 0.1663, 0.7692, 0.8598], ["O", 0.6871, 0.6134, 0.8892], ["Ga", 0.8781, 0.826, 0.6992], ["O", 0.9776, 0.1797, 0.5462], ["O", 0.7905, 0.1822, 0.6781], ["O", 0.7274, 0.36, 0.818], ["Ga", 0.5086, 0.8874, 0.8553], ["Zr", 0.9127, 0.0836, 0.6821], ["O", 0.5179, 0.9538, 0.8091], ["O", 0.9846, 0.5513, 0.6684], ["Ga", 0.9223, 0.2158, 0.8311], ["O", 0.2261, 0.7058, 0.9043], ["O", 0.659, 0.0623, 0.5618], ["O", 0.7448, 0.3053, 0.5869], ["O", 0.0503, 0.9702, 0.8041], ["O", 0.0853, 0.6484, 0.9762], ["Ga", 0.7058, 0.6557, 0.6608], ["Zr", 0.0613, 0.284, 0.7499], ["O", 0.6105, 0.6036, 0.5712], ["O", 0.5988, 0.7576, 0.9549], ["O", 0.7768, 0.94, 0.6867], ["Ga", 0.5865, 0.7197, 0.7418], ["Ga", 0.5886, 0.3691, 0.9302], ["O", 0.6654, 0.1304, 0.892], ["O", 0.5636, 0.85, 0.7172], ["O", 0.2053, 0.193, 0.5965], ["O", 0.2739, 0.3174, 0.8559], ["O", 0.4512, 0.2449, 0.5403], ["O", 0.3817, 0.9812, 0.7346], ["O", 0.7676, 0.9551, 0.9481], ["Ga", 0.4674, 0.0996, 0.6541], ["O", 0.179, 0.0037, 0.7425], ["O", 0.665, 0.2482, 0.752]]}, "definitions": "The barrier for holes is the channel's valence edge less the insulator's, and that for electrons is the insulator's conduction edge less the channel's. By our own rule, the glass's valence edge passes over one filled level for every 20 anions, which in oxides usually puts it 0.2 to 0.7 eV under the highest, and with nitrogen can put it further. Its conduction edge passes over up to as many empty levels that are spread over fewer than ten atoms.", "run_times": ["r²SCAN and HSE06 on the channel's crystal in our DFT code (8 atoms): 64 s on 16 vCPUs (AMD EPYC).", "melt, quench and vibrations of the glass with PET-MAD, 6 runs (120 atoms): 2,066 to 2,532 s each on 4 vCPUs (AMD EPYC).", "r²SCAN relaxation of the glass in our DFT code, 6 runs (120 atoms): 149 to 357 s each on 16 vCPUs (AMD EPYC, Intel Xeon).", "levels of the glass in our DFT code, once with HSE06 and twice with dielectric-dependent PBE0, 6 runs (120 atoms): 392 to 522 s each on 16 vCPUs (AMD EPYC).", "melt and quench of the insulator on the channel with PET-MAD, 10 runs (281 atoms): 713 to 1,673 s each on 16 vCPUs (AMD EPYC, Intel Xeon).", "r²SCAN relaxation of the stack in our DFT code, 10 runs (281 atoms): 298 to 769 s each on 16 vCPUs (AMD EPYC, Intel Xeon)."]}